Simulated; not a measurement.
{"formula": "Y4ZnSn3", "space_group": "Pmm2", "property": "relaxed structure and formation energy", "method": {"name": "r²SCAN", "program": "dft", "known_error": "On alloys and other crystals with few anions or none in our tests, it missed measured formation enthalpies by 0.05 eV per atom and volumes by 1.5% on average. Its competing phases and elements may have used any of our builds. Put on one zero, their energies agreed within 0.13 meV per atom in nine of ten, but about one magnetic run in fifty ended in another state."}, "notes": ["The values with spin–orbit coupling rest on a further run, with no atom moved and the spins started along c. All the others leave it out.", "The hull is built from a list of measured and predicted phases of these elements, in the same method. Most of those were relaxed by a learned potential and then loosely by DFT, which in a few left the potential's cell as it was.", "In our tests the cohesive energies of 22 transition metals missed by 0.4 eV per atom on average, and a compound carries its elements' errors in proportion.", "The states at the Fermi level are averaged over about 0.1 eV.", "A label such as Y1 counts that element's sites, in the structure's order.", "The formation energy is relative to hcp Y (ferromagnetic in r²SCAN, unlike the real metal; the moments lower that metal by about 40 meV per Y atom), hcp Zn and grey Sn.", "Our list of phases has no other structure of this formula, so none was compared.", "r²SCAN puts grey tin, the reference for Sn, about 0.1 eV per atom too far below white tin, the metal (against the real difference in Mehl et al., arXiv:2010.07168). So a metal's formation energy can be about 0.1 eV too high for each Sn atom, as our fit to measured intermetallics also finds, with a wide scatter. That changes its energy above the hull only where elemental Sn is a competing phase."], "caution": "Some of these results are doubtful; see the notes after them.", "values": {"formation_energy_eV_per_atom": -0.748, "energy_above_hull_meV_per_atom": 63, "cohesive_energy_eV_per_atom": 4.22, "band_gap_eV": 0.0, "states_at_fermi_level_per_eV_per_atom": 0.62, "unenhanced_sommerfeld_coefficient_mJ_per_K2_per_mol_of_atoms": 1.46, "density_g_per_cm3": 6.02, "volume_Å3_per_atom": 26.79, "magnetic_order": "ferromagnetic", "kind_of_order_is_decided_in_this_method": false, "net_moment_μB_per_formula_unit": 0.43, "formation_energy_with_spin_orbit_eV_per_atom": -0.75, "band_gap_with_spin_orbit_eV": 0.0, "dimensions_of_bonding": 3, "is_polar": true, "nearest_neighbours_Å": {"Zn–Sn": 2.78, "Sn–Sn": 2.99, "Y–Sn": 3.09, "Y–Zn": 3.11}, "neighbours": {"Y1": "1 Zn at 3.11 Å and 6 Sn (4 at 3.14 and 2 at 3.49 Å)", "Y2": "5 Sn (1 at 3.09 and 4 at 3.14 Å) and 2 Zn at 3.27 Å", "Y3": "7 Sn (4 at 3.12, 1 at 3.22 and 2 at 3.41 Å)", "Y4": "3 Sn (1 at 3.10 and 2 at 3.28 Å) and 4 Zn at 3.14 Å", "Zn": "2 Sn at 2.78 Å (100° apart) and 7 Y (1 at 3.11, 4 at 3.14 and 2 at 3.27 Å)", "Sn1": "2 Sn at 2.99 Å and 7 Y (1 at 3.09, 4 at 3.12 and 2 at 3.49 Å)", "Sn2": "2 Zn at 2.78 Å (100° apart) and 7 Y (4 at 3.14, 1 at 3.22 and 2 at 3.28 Å)", "Sn3": "2 Sn at 2.99 Å and 7 Y (1 at 3.10, 4 at 3.14 and 2 at 3.41 Å)"}, "shortest_distances_of_other_pairs_Å": {"Y–Y": 3.71}, "lowest_mixture_of_other_formulas": [{"formula": "Y5Sn4", "space_group": "Pnma", "share_of_atoms": 0.804, "formation_energy_eV_per_atom": -0.891, "structure_is_from": "the Materials Project"}, {"formula": "Y2Zn5Sn", "space_group": "Cmcm", "share_of_atoms": 0.143, "formation_energy_eV_per_atom": -0.502, "structure_is_by_analogy": true}, {"formula": "YZn2", "space_group": "Imma", "share_of_atoms": 0.054, "formation_energy_eV_per_atom": -0.453, "structure_is_by_analogy": true}], "energy_above_that_mixture_meV_per_atom": 63}, "structure": {"cell": {"a": 4.269, "b": 4.437, "c": 11.315}, "sites": [["Y", "1a", 0, 0, 0], ["Y", "1b", 0, 0.5, 0.512], ["Y", "1c", 0.5, 0, 0.2823], ["Y", "1d", 0.5, 0.5, 0.7803], ["Zn", "1a", 0, 0, 0.7247], ["Sn", "1b", 0, 0.5, 0.2385], ["Sn", "1c", 0.5, 0, 0.5669], ["Sn", "1d", 0.5, 0.5, 0.0538]], "relaxed_in": "r²SCAN", "before_relaxation": {"source": "a guess, made by putting other elements into a known structure and scaling its cell", "space_group": "Pmm2", "cell": {"a": 4.181, "b": 4.501, "c": 11.391}, "sites": [["Y", "1a", 0, 0, 0], ["Y", "1b", 0, 0.5, 0.493], ["Y", "1c", 0.5, 0, 0.2773], ["Y", "1d", 0.5, 0.5, 0.7804], ["Zn", "1a", 0, 0, 0.7075], ["Sn", "1b", 0, 0.5, 0.2126], ["Sn", "1c", 0.5, 0, 0.5601], ["Sn", "1d", 0.5, 0.5, 0.0648]]}}, "notes_on_the_results": {"notes": ["DFT reaches this structure both by itself and after a learned potential has taken the relaxation's first steps. No distortion of lower symmetry was looked for, except any that an order of spins or orbitals brings, so the crystal may be unstable against one.", "The magnetic order is undecided, since a rougher run with opposed spins, which are slight within the atomic spheres, ended near or below parallel spins and wasn't followed up. DFT often gives a metal weak moments that the real one lacks, so this one's may not be real.", "Its states at the Fermi level have no value with spin–orbit coupling, since the ground state and the further runs with it and without it don't all have the same net moment, which may or may not be the coupling's doing."]}, "run_times": {"relaxation_and_ground_state": ["The learned potential PET-MAD, first guess at the structure, which DFT may not use (8 atoms): 10 s on 4 vCPUs (AMD EPYC).", "r²SCAN single point, 9 runs (8 atoms): from 14 s (168 k-points, light settings) to 59 s (50 k-points, spin-polarised) on 4 vCPUs (AMD EPYC), summing to 4.7 min.", "r²SCAN single point, 5 runs (spin-polarised): from 23 s to 59 s (both of those: 16 atoms, 72 k-points, light settings) on 16 vCPUs (AMD EPYC), summing to 3.0 min.", "r²SCAN relaxation, 2 runs (8 atoms, spin-polarised): 35 s (72 k-points, 7 steps) and 45 s (196 k-points, 5 steps) on 16 vCPUs (AMD EPYC).", "r²SCAN single point with band energies (8 atoms, 384 k-points, bands at 207 k-points, spin-polarised): 52 s on 16 vCPUs (AMD EPYC).", "r²SCAN single point with density of states (8 atoms, 96 k-points, 768-point k-mesh for the density of states, spin-polarised): 24 s on 16 vCPUs (AMD EPYC).", "r²SCAN+SOC single point with density of states (8 atoms, 96 k-points, 768-point k-mesh for the density of states): 54 s on 16 vCPUs (AMD EPYC).", "Together these used 2.1 vCPU-hours."]}}